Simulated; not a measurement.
{"formula": "C5H9N2O4P", "space_group": "P2_1", "property": "effective masses", "method": {"name": "r²SCAN+rVV10 without spin–orbit coupling or phonons, as the bare bands' conductivity masses, averaged over each edge's carriers at 300 K", "program": "The DFT code and BoltzTraP2 26.3.1"}, "notes": ["A carrier's mass is the harmonic mean over directions.", "The distance to the next band is the least at one k-point, among the states within 0.1 eV of the edge.", "Values are capped at 50 mₑ. A heavier mass is only rough, and the interpolation's noise can make it far too light.", "Coordinates of k are in the reciprocal axes of the conventional cell.", "The remaining notes are on the crystal's structure and ground state.", "In a crystal of molecules, the gap in r²SCAN+rVV10 was typically 35 to 45% narrower than by G₀W₀ in our tests."], "values": {"electron_mass_mₑ": 8.9, "electron_masses_by_direction_mₑ": {"along b": 3.1, "along a": "over 50", "normal to the ab plane": "over 50"}, "electron_density_of_states_mass_mₑ": 14, "effective_density_of_conduction_states_at_300_K_per_cm3": 1.4e+21, "conduction_bottom_at": "near k = (0.03, 0.39, −0.46)", "distance_to_the_next_conduction_band_eV": 0.0, "hole_mass_mₑ": 6.9, "hole_masses_by_direction_mₑ": {"along b": 2.4, "at 5° from [101]": "over 50", "at 12° from [10−1]": "over 50"}, "hole_density_of_states_mass_mₑ": 15, "effective_density_of_valence_states_at_300_K_per_cm3": 1.4e+21, "valence_top_at": "zone-boundary point k = (0, 0.5, 0)", "distance_to_the_next_valence_band_eV": 0.0}, "structure": {"cell": {"a": 8.894, "b": 4.492, "c": 9.942, "beta": 101.01}, "sites": [["C", "2a", 0.1254, 0, 0.3743], ["C", "2a", 0.1636, 0.0733, 0.2468], ["C", "2a", 0.2055, 0.1266, 0.492], ["C", "2a", 0.324, 0.3318, 0.4872], ["C", "2a", 0.3574, 0.3981, 0.3621], ["H", "2a", 0.0029, 0.8186, 0.1274], ["H", "2a", 0.0339, 0.842, 0.3754], ["H", "2a", 0.1334, -0.0033, 0.0399], ["H", "2a", 0.1788, 0.0643, 0.5901], ["H", "2a", 0.2155, 0.8378, 0.8119], ["H", "2a", 0.3032, 0.3422, 0.1527], ["H", "2a", 0.3851, 0.4379, 0.5791], ["H", "2a", 0.4456, 0.5525, 0.346], ["H", "2a", 0.4755, 0.6813, 0.1051], ["P", "2a", 0.2987, 0.39, 0.8767], ["O", "2a", 0.1836, 0.136, 0.8682], ["O", "2a", 0.2305, 0.6343, 0.7704], ["O", "2a", 0.3407, 0.5158, 0.0203], ["O", "2a", 0.4453, 0.2848, 0.8232], ["N", "2a", 0.0939, 0.9573, 0.128], ["N", "2a", 0.2785, 0.2711, 0.2468]], "relaxed_in": "r²SCAN+rVV10", "starting_structure": "a measured one from the Crystallography Open Database"}, "ground_state": {"method": "r²SCAN+rVV10", "program": "dft", "energy_above_hull_meV_per_atom": 138, "magnetic_order": "none"}, "notes_on_the_results": {"notes": ["Electrons, whose edge lies at a point near k = (0.03, 0.39, −0.46): 3.15 mₑ along b, 59 along a and 360 normal to the ab plane, with a harmonic mean of 8.88. Their density-of-states mass, with all bands and valleys, is 14.5 mₑ. At the edge's own wavevector, the next band lies 0.13 eV higher. Among the states within 0.1 eV of the edge, that vertical distance falls to zero.", "Holes, whose edge lies at the zone-boundary point k = (0, 0.5, 0): 2.38 mₑ along b, 87 at 5° from [101] and 670 at 12° from [10−1], with a harmonic mean of 6.91. Their density-of-states mass, with all bands and valleys, is 14.8 mₑ. Two bands meet at the edge, to within 5 meV."], "on_the_method": {"known_error": "We have no test on crystals of molecules or on bands as narrow as its electrons' and holes', whose masses depend strongly on the functional, and whose real carriers often hop as small polarons."}}, "run_times": {"this_property": ["r²SCAN+rVV10 single point with band energies, 6 runs (42 atoms, 30 k-points): from 8 s (bands at 2 k-points) to 44 s (bands at 320 k-points) on 16 vCPUs (AMD EPYC), summing to 2.7 min.", "BoltzTraP2, band interpolation and Boltzmann transport (42 atoms, 4 bands, 417 irreducible k-points): 3 s on 4 vCPUs (Intel Xeon).", "Together these used 44 vCPU-minutes."]}}